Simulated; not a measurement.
{"formula": "Ca5Bi3O12", "space_group": "P-62m", "property": "surface energy and work function", "of": {"face": "(1 0 -1 0)", "termination": "O, with O at 0.23 Å and CaBi at 1.18 Å beneath it as cut"}, "method": {"name": "r²SCAN on a slab", "program": "dft", "known_error": "In our r²SCAN tests, work functions were 0.2 eV too low on average and up to 0.7 (37 faces of 16 crystals), and five elements' mean surface energies within 21% of measurement; compounds' are untested."}, "notes": ["The surface stress is rough: in our test on one face of a metal, it went from 0.8 to 1.9 N/m with the mesh and the thickness.", "The cut breaks 24.3 Ca–O (2.31 to 2.81 Å) bonds per nm², for the two new faces together.", "The slab is bare and stoichiometric. A learned potential (PET-OMat) chose its cut and starting positions, from which r²SCAN relaxed it. A reconstruction may have been missed, and no other thickness was tried.", "The values leave out spin–orbit coupling."], "caution": "The crystal's structure or ground state is in some doubt; see the notes after the results.", "values": {"surface_energy_J_per_m2": 0.83, "work_function_eV": 5.01, "tensile_surface_stress_averaged_over_directions_N_per_m": 0.7, "outer_atoms_move_out_from_slab_middle_A": {"O": -0.16}}, "structure": {"cell": {"a": 9.691, "c": 3.401}, "sites": [["Ca", "2c", "1/3", "2/3", 0], ["Ca", "3f", 0.2857, 0, 0], ["Bi", "3g", 0.6618, 0, 0.5], ["O", "3f", 0.5239, 0, 0], ["O", "3f", 0.807, 0, 0], ["O", "6k", 0.1989, 0.4489, 0.5]], "relaxed_in": "r²SCAN", "starting_structure": "a guess, made by putting other elements into another crystal's structure, and relaxing or resizing it with learned potentials", "slab": {"atoms": 40, "thickness_A": 16.8, "surface_cell": {"a": 3.4, "b": 9.69, "gamma": 90.0}}}, "ground_state": {"method": "r²SCAN", "program": "dft", "energy_above_hull_meV_per_atom": 7, "magnetic_order": "none"}, "notes_on_the_results": {"notes": ["The remaining notes are on the crystal's structure and ground state.", "By the formula's charges, its Bi has a partly filled s shell, so in the real crystal those ions may split into two valences and open a gap. In our tests BaBiO₃, SrBiO₃ and BiO₂ were metals with one Bi site, but had gaps in lower forms with two."]}, "run_times": {"this_property": ["The learned potential PET-OMat, first guess at the structure, which DFT may not use (20 atoms): 13 s on 4 vCPUs (AMD EPYC).", "The learned potential PET-OMat, screening and relaxations of candidate slabs, 4 runs: from 59 s (at most 112 atoms, 1 face) to 5.1 min (at most 112 atoms, 8 faces) on 16 vCPUs (AMD EPYC), summing to 11 min.", "r²SCAN relaxation in a fixed cell, 4 runs (cell with vacuum): from 51 s (80 atoms, 16 k-points, 5 steps) to 1.9 min (60 atoms, 33 k-points, 8 steps) on 16 vCPUs (AMD EPYC), summing to 5.3 min.", "r²SCAN single point, 7 runs: from 21 s (20 atoms, 720 k-points) to 2.1 min (80 atoms, 36 k-points, cell with vacuum) on 16 vCPUs (AMD EPYC), summing to 8.6 min.", "Together these used 6.8 vCPU-hours.", "These runs were for 4 cuts of its faces together."]}}